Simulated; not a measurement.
{"formula": "Ag2PdSnF8", "space_group": "P-1", "property": "surface energy and band edges", "of": {"face": "(1 0 0)", "termination": "Ag, with F at 0.40 Å beneath it as cut"}, "method": {"name": "r²SCAN on a slab, with HSE06 for the band edges that are marked so", "program": "dft", "known_error": "In our tests on ten faces, ionisation energies were on average 0.4 eV off in HSE06 and 0.8 in r²SCAN, and up to 1.1 and 1.7 too low (MgO), and seven faces' affinities 0.3 and 0.4 eV off on average, and up to 0.9 and 1.2; the surface energy is untested."}, "notes": ["The cut breaks 15.9 Ag–F (2.37 to 2.51 Å) bonds per nm², for the two new faces together.", "The slab is bare and stoichiometric. A learned potential (PET-OMat) chose its cut and starting positions, from which r²SCAN relaxed it, with its middle held. A reconstruction may have been missed.", "The values leave out spin–orbit coupling.", "The remaining notes are on the crystal's structure and ground state.", "r²SCAN puts Cu's and Ag's filled d levels too high, so such a compound's gap is typically 1 to 2 eV too narrow, and can close."], "caution": "Some of these results are doubtful; see the notes after them.", "structure": {"cell": {"a": 4.857, "b": 5.251, "c": 7.202, "alpha": 84.71, "beta": 87.82, "gamma": 85.19}, "sites": [["Ag", "2i", 0.4342, 0.5109, 0.7518], ["Pd", "1a", 0, 0, 0], ["Sn", "1b", 0, 0, 0.5], ["F", "2i", 0.1357, 0.1256, 0.7376], ["F", "2i", 0.1197, 0.2972, 0.3445], ["F", "2i", 0.3076, 0.7352, 1.0121], ["F", "2i", 0.3519, 0.7965, 0.461]], "relaxed_in": "r²SCAN", "starting_structure": "a calculated one from the Alexandria database", "slab": {"atoms": 60, "thickness_A": 24.2, "surface_cell": {"a": 5.25, "b": 7.2, "gamma": 84.7}}}, "values": {"surface_energy_J_per_m2": 0.35, "ionisation_energy_eV": 6.71, "electron_affinity_eV": 5.39, "ionisation_energy_hse06_eV": 7.72, "electron_affinity_hse06_eV": 4.75, "gap_at_face_eV": 1.33, "tensile_surface_stress_averaged_over_directions_N_per_m": 0.0, "outer_atoms_move_out_from_slab_middle_A": {"Ag": -0.69}}, "ground_state": {"method": "r²SCAN", "program": "dft", "energy_above_hull_meV_per_atom": 48, "magnetic_order": "none"}, "notes_on_the_results": {"notes": ["Another cut of this face, which the learned potential puts about as low or lower, wasn't calculated to the end or failed a check."]}, "run_times": {"this_property": ["The learned potential PET-OMat, first guess at the structure, which DFT may not use (12 atoms): 9 s on 4 vCPUs (Intel Xeon).", "The learned potential PET-OMat, screening and relaxations of candidate slabs, 3 runs (at most 128 atoms): from 2.1 min (1 face) to 7.7 min (16 faces) on 16 vCPUs (Intel Xeon), summing to 12 min.", "r²SCAN relaxation in a fixed cell, 7 runs (cell with vacuum): from 23 s (48 atoms, 12 k-points, 3 steps) to 63 s (36 atoms, 12 k-points, 14 steps) on 16 vCPUs (AMD EPYC), summing to 4.7 min.", "r²SCAN single point, 7 runs (cell with vacuum): from 10 s (36 atoms, 15 k-points) to 23 s (60 atoms, 9 k-points) on 16 vCPUs (AMD EPYC), summing to 2.0 min.", "r²SCAN single point, 6 runs: from 11 s (12 atoms, 63 k-points) to 25 s (36 atoms, 6 k-points, cell with vacuum) on 4 vCPUs (AMD EPYC), summing to 1.8 min.", "r²SCAN single point with band energies, 3 runs (cell with vacuum): from 38 s (48 atoms, 15 k-points, bands at 29 k-points) to 51 s (60 atoms, 12 k-points, bands at 29 k-points) on 16 vCPUs (AMD EPYC), summing to 2.2 min.", "r²SCAN single point with band energies, 2 runs (12 atoms, bands at 1 k-point): 11 s (48 k-points) and 15 s (90 k-points) on 4 vCPUs (AMD EPYC).", "HSE06 single point with band energies (12 atoms, 90 k-points, bands at 4 k-points): 34 s on 16 vCPUs (AMD EPYC).", "HSE06 single point, 3 runs (36 atoms, cell with vacuum): from 36 s to 56 s (both of those: 6 k-points) on 16 vCPUs, summing to 2.4 min.", "Together these used 6.6 vCPU-hours.", "These runs were for 4 cuts of its faces together."]}}